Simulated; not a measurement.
{"formula": "K2MgUTe4", "space_group": "P2/m", "property": "relaxed structure and formation energy", "method": {"name": "r²SCAN+rVV10", "program": "dft", "known_error": "On compounds of Pa to Cm in our tests, with or without rVV10, it missed over 50 measured formation enthalpies by 0.07 to 0.08 eV per atom and 147 volumes by 2.2% on average. Its competing phases and elements may have used any of our builds. Put on one zero, their energies agreed within 0.13 meV per atom in nine of ten, but about one magnetic run in fifty ended in another state."}, "notes": ["A learned potential took the relaxation's first steps, and DFT finished it. No distortion of lower symmetry was looked for, except any that an order of spins or orbitals brings, so the crystal may be unstable against one.", "The values with spin–orbit coupling rest on a further run, with no atom moved and the spins started along c. All the others leave it out. With Pa to Cm we haven't tested the coupling's effect on the formation energy against measurement, and it can differ much between functionals and between programs.", "The hull is built from a list of measured and predicted phases of these elements, in the same method. Most of those were relaxed by a learned potential and then loosely by DFT, which in a few left the potential's cell as it was.", "In our tests the cohesive energies of Th to Cm missed by up to 1 eV per atom.", "The states at the Fermi level are averaged over about 0.1 eV.", "A label such as K1 counts that element's sites, in the structure's order.", "The formation energy is relative to bcc K, hcp Mg, α-U and trigonal Te.", "Our list of phases has no other structure of this formula, so none was compared.", "A partly filled 5f shell has several states in r²SCAN, and a calculation can end in one that is up to 0.1 eV per atom above the lowest, with another gap and another ranking of the magnetic orders. In our tests, r²SCAN's volumes for metals with moments on uranium ran from 4% too small to 7% too large.", "The moments on uranium are the spins alone, without the orbital moment, which opposes the spin and is usually as large or larger. The real moments on uranium, and their order, may be quite different, and in many such metals they vanish.", "Uranium has no stable isotope, so this crystal is radioactive.", "r²SCAN+rVV10 can give a metal moments that are too large, or that the real one lacks, and can choose the wrong order."], "caution": "Some of these results are doubtful; see the notes after them.", "structure": {"cell": {"a": 7.595, "b": 4.459, "c": 8.503, "beta": 108.03}, "sites": [["K", "1a", 0, 0, 0], ["K", "1e", 0.5, 0.5, 0], ["Mg", "1f", 0, 0.5, 0.5], ["U", "1g", 0.5, 0, 0.5], ["Te", "2m", 0.2296, 0, 0.701], ["Te", "2n", 0.2616, 0.5, 0.2879]], "relaxed_in": "r²SCAN+rVV10", "before_relaxation": {"source": "a calculated one from the Alexandria database", "space_group": "P2/m", "cell": {"a": 7.7, "b": 4.473, "c": 8.611, "beta": 107.89}, "sites": [["K", "1a", 0, 0, 0], ["K", "1e", 0.5, 0.5, 0], ["Mg", "1f", 0, 0.5, 0.5], ["U", "1g", 0.5, 0, 0.5], ["Te", "2m", 0.2289, 0, 0.6962], ["Te", "2n", 0.2654, 0.5, 0.291]]}}, "values": {"formation_energy_eV_per_atom": -1.16, "energy_above_hull_meV_per_atom": 18, "cohesive_energy_eV_per_atom": 3.62, "band_gap_eV": 0.0, "states_at_fermi_level_per_eV_per_atom": 0.28, "unenhanced_sommerfeld_coefficient_mJ_per_K2_per_mol_of_atoms": 0.66, "density_g_per_cm3": 5.16, "volume_Å3_per_atom": 34.23, "magnetic_order": "ferromagnetic", "kind_of_order_is_decided_in_this_method": false, "net_moment_μB_per_formula_unit": 2.0, "formation_energy_with_spin_orbit_eV_per_atom": -1.158, "band_gap_with_spin_orbit_eV": 0.0, "states_at_fermi_level_with_spin_orbit_per_eV_per_atom": 0.3, "dimensions_of_bonding": 3, "is_polar": false, "nearest_neighbours_Å": {"Mg–Te": 3.01, "U–Te": 3.05, "K–Te": 3.45}, "neighbours": {"K1": "6 Te (4 at 3.45 and 2 at 3.50 Å) [KTe₆ octahedron, angles 78 to 102°]", "K2": "6 Te (2 at 3.47 and 4 at 3.52 Å) [KTe₆ octahedron, angles 78 to 102°]", "Mg": "6 Te (4 at 3.01 and 2 at 3.07 Å) [MgTe₆ octahedron, angles 85 to 95°]", "U": "6 Te (2 at 3.05 and 4 at 3.08 Å) [UTe₆ octahedron]", "Te1": "2 Mg at 3.01 Å, 1 U at 3.05 Å and 3 K (1 at 3.50 and 2 at 3.52 Å)", "Te2": "1 Mg at 3.07 Å, 2 U at 3.08 Å and 3 K (2 at 3.45 and 1 at 3.47 Å)"}, "lowest_mixture_of_other_formulas": [{"formula": "K2UTe3", "space_group": "C2/m", "share_of_atoms": 0.75, "formation_energy_eV_per_atom": -1.228, "structure_is_from": "the Materials Project"}, {"formula": "MgTe", "space_group": "P6_3mc", "share_of_atoms": 0.25, "formation_energy_eV_per_atom": -1.029, "structure_is_from": "the Materials Project"}], "energy_above_that_mixture_meV_per_atom": 18}, "notes_on_the_results": {"notes": ["Through its 6 Te, Mg shares edges with 2 Mg and 4 U. Through its 6 Te, U shares edges with 4 Mg and 2 U. That count leaves out K.", "The magnetic order is undecided, since the lowest states are too close to rank with confidence.", "It has no gap, as the valence and conduction bands overlap, by at least 0.69 eV. DFT can miss strong correlation in the 5f bands of uranium, so the real states at the Fermi level may be quite different.", "With spin–orbit coupling it has no gap, as the valence and conduction bands, of both spins together, overlap by at least 0.64 eV. Without it there is none, as they overlap by at least 0.69 eV. The two overlaps come from different k-points, so a change in them needn't all be the coupling's."]}, "run_times": {"relaxation_and_ground_state": ["The learned potential PET-OMat, first guess at the structure, which DFT may not use (8 atoms): 6 s on 4 vCPUs (AMD EPYC).", "r²SCAN+rVV10 single point, 2 runs (8 atoms): 31 s (168 k-points, light settings) and 43 s (36 k-points, spin-polarised) on 4 vCPUs (Intel Xeon).", "r²SCAN+rVV10 single point, 16 runs (spin-polarised): from 12 s (8 atoms, 180 k-points, light settings) to 98 s (16 atoms, 168 k-points) on 16 vCPUs, summing to 8.8 min.", "r²SCAN+rVV10 relaxation, 6 runs (spin-polarised): from 1.8 min (8 atoms, 72 k-points, 6 steps) to 7.7 min (16 atoms, 36 k-points, 4 steps) on 16 vCPUs (Intel Xeon), summing to 26 min.", "r²SCAN+rVV10 relaxation (16 atoms, 72 k-points, spin-polarised, 2 steps): 3.6 min on 32 vCPUs (Intel Xeon).", "r²SCAN+rVV10 single point, 4 runs (16 atoms, spin-polarised): from 69 s (100 k-points, light settings) to 13 min (168 k-points) on 16 vCPUs (Intel Xeon), summing to 30 min.", "r²SCAN+rVV10 single point with band energies, 3 runs (8 atoms, 336 k-points, spin-polarised): from 30 s (bands at 25 k-points) to 42 s (bands at 251 k-points) on 16 vCPUs, summing to 1.8 min.", "r²SCAN+rVV10 single point with density of states (8 atoms, 72 k-points, 576-point k-mesh for the density of states, spin-polarised): 19 s on 16 vCPUs (Intel Xeon).", "r²SCAN+rVV10+SOC single point with density of states (8 atoms, 72 k-points, 576-point k-mesh for the density of states): 90 s on 16 vCPUs (Intel Xeon).", "r²SCAN+rVV10+SOC single point with band energies (8 atoms, 72 k-points, bands at 20 k-points): 44 s on 16 vCPUs (Intel Xeon).", "Together these used 20 vCPU-hours."]}}